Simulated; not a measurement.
{"material": "amorphous Zr₀.₆Y₀.₄O₁.₈ on monolayer MoS₂", "family": "amorphous insulators on monolayer channels", "design": {"channel": "MoS2", "host": "Zr", "guest": "Y", "share": 0.4, "nitrogen": 0}, "what": "one periodic stack of partly crystallised Zr₀.₆Y₀.₄O₁.₈ and monolayer MoS₂, with two interfaces", "formula": "Mo12Y16Zr24H8O76S24", "method": "A stack is periodic, with one perfect trigonal prismatic sheet of 12 formula units between the two faces of a film of the insulator. The film was melted and quenched alone by the learned potential PET-MAD, with every mass set to 25 u, and four hydrogens on each face, which extra anions balance (two H₂O in an oxide). Restraints kept it within 21 Å, the anions apart, and each hydrogen on an anion near its face. That potential, with D3's dispersion, laid the sheet on the film and set the stack's height. Then r²SCAN+rVV10 relaxed its atoms for up to about eight steps at Γ, and r²SCAN at one other k-point lined up the sheet and the film's middle by the potentials at their atoms. The insulator's edges are medians over 6 cells of the glass alone, which PET-MAD quenched and r²SCAN relaxed. They are from PBE0 with 1/ε∞ of exact exchange, in one snapshot of PET-MAD's zero-point and 300 K vibrations. The sheet is cut from the 2H crystal, as r²SCAN+rVV10 relaxes that. Its edges are the free sheet's in HSE06, each moved as spin–orbit coupling moves r²SCAN's. The code is our DFT code, but for the crystal, the spin–orbit shifts and the glass's ε∞, which are VASP's.", "check_against_measurements": {"summary": "This method failed its check, against 20 barriers for holes by photoemission on MoS₂ and WS₂ of one or more layers. A change of insulator was 1.31 eV off (root mean square), where 0.5 was allowed and predicting no change gives 1.28. The values were 1.0 eV off, and the worst, one each of TiO₂ and ZnO, 2.5 eV. Three changes of channel on silica were 0.95 eV off, against 0.57. Six conduction edges by internal photoemission were from 0.4 eV too low to 1.4 eV too high. These figures are from before hydrogen was tethered to the anions in the melt. The channel's gap, which the barrier for electrons subtracts, is unchecked, as are the density, the permittivity and the bonds.", "properties": {}}, "caveats": ["The barriers rest on the dipoles of the film's faces, which the potential and the assumed amount of hydrogen set, and the standard errors leave that out. The potential feels no long-range field, and nothing keeps a film unpolarised. So a stack's barriers are for the film's middle, between faces whose own can differ by 2 eV. An insulator that is grown on a sheet may meet it quite differently, and its screening of the sheet's gap isn't included.", "A stack has a gap if r²SCAN gives it over 0.3 eV at its one k-point. The others are averaged in, and the mean is unsound if they are the majority.", "By our own rule, a cell is partly crystallised if its cations' strongest Bragg peak is over half a perfect crystal's. Glassy ones have 0.15 to 0.4 of it, and some lie between.", "The hybrid's gaps of these glasses can miss those of real films by about 2 eV either way. Silica's is 9.9 eV against a measured 8.9 (Afanas'ev and Stesmans, 2000).", "The quick quench leaves defects in some films, such as molecules of water, or silicon with under four anions."], "against_photoemission": "This very pair wasn't compared. In the check's ZrO₂ on monolayer MoS₂, the barrier for holes is 1.51 eV below one group's measured value. In the check's ZrO₂ on multilayer MoS₂, the barrier for holes is 0.23 eV above one group's measured value. Those two groups' measurements conflict by about 1.7 eV, once the calculated change with thickness is allowed for. This design may miss by another amount.", "this_stack": {"electron_barrier_ev": 2.651, "hole_barrier_ev": 0.948, "r2scan_gap_at_one_k_point_ev": 1.941}, "mean_of_all_stacks": {"electron_barrier_ev": 2.706, "hole_barrier_ev": 0.896, "percent_with_a_gap": 100.0}, "partly_crystallised": true, "strongest_bragg_peak_of_the_cations": 0.618, "closest_pair_across_without_hydrogen": {"atoms": "S–O", "angstrom": 2.9}, "hydrogens_on_no_anion": 0, "oxygens_with_two_or_more_hydrogens": 1, "quench_ps": 14.1, "structure_from_learned_potential": {"lattice_angstrom": [[11.0, 0.0, 0.0], [-5.5, 9.526, 0.0], [0.0, 0.0, 22.902]], "sites_fractional": [["Mo", 0.1975, 0.6827, 0.0641], ["S", 0.865, 0.3509, 0.9959], ["S", 0.863, 0.35, 0.1323], ["Mo", 0.364, 0.0175, 0.0629], ["S", 0.0328, 0.6832, 0.9967], ["S", 0.0316, 0.6837, 0.1325], ["Mo", 0.1995, 0.1835, 0.0639], ["S", 0.8654, 0.8496, 0.9958], ["S", 0.8638, 0.849, 0.1316], ["Mo", 0.3622, 0.5149, 0.0631], ["S", 0.0322, 0.1864, 0.9985], ["S", 0.0331, 0.1844, 0.1312], ["Mo", 0.5303, 0.8498, 0.0626], ["S", 0.1959, 0.5163, 0.9956], ["S", 0.1977, 0.5172, 0.1318], ["Mo", 0.53, 0.3493, 0.0628], ["S", 0.1968, 0.0164, 0.9954], ["S", 0.199, 0.0174, 0.1318], ["Mo", 0.6981, 0.6824, 0.0631], ["S", 0.3632, 0.3493, 0.9949], ["S", 0.3648, 0.3506, 0.1314], ["Mo", 0.8643, 0.0161, 0.0639], ["S", 0.5304, 0.6824, 0.9955], ["S", 0.531, 0.6821, 0.1302], ["Mo", 0.6975, 0.1841, 0.0632], ["S", 0.3631, 0.8495, 0.9953], ["S", 0.3649, 0.852, 0.1306], ["Mo", 0.8652, 0.5167, 0.064], ["S", 0.5317, 0.1829, 0.9952], ["S", 0.5297, 0.1839, 0.1308], ["Mo", 0.0322, 0.8497, 0.064], ["S", 0.6984, 0.5165, 0.995], ["S", 0.6965, 0.5158, 0.1312], ["Mo", 0.031, 0.3523, 0.0645], ["S", 0.6987, 0.0167, 0.9957], ["S", 0.696, 0.0171, 0.1302], ["O", 0.2675, 0.2245, 0.2768], ["O", 0.2421, 0.1806, 0.4899], ["O", 0.7393, 0.1633, 0.7633], ["O", 0.1075, 0.4506, 0.4554], ["O", 0.5298, 0.8461, 0.2417], ["Y", 0.2663, 0.8989, 0.763], ["Y", 0.1059, 0.598, 0.6882], ["O", 0.1358, 0.9737, 0.802], ["Zr", 0.8922, 0.8341, 0.5769], ["Y", 0.5512, 0.4634, 0.8347], ["Zr", 0.14, 0.2723, 0.4452], ["O", 0.3513, 0.3844, 0.4134], ["Zr", 0.1492, 0.6411, 0.4288], ["O", 0.4671, 0.95, 0.8041], ["Zr", 0.2572, 0.8557, 0.5828], ["O", 0.7645, 0.7541, 0.3961], ["Zr", 0.8384, 0.6469, 0.4473], ["Zr", 0.7967, 0.2882, 0.6914], ["O", 0.8756, 0.6706, 0.7723], ["O", 0.1443, 0.666, 0.7864], ["O", 0.3345, 0.325, 0.6733], ["O", 0.5855, 0.5014, 0.641], ["O", 0.7051, 0.1226, 0.8746], ["O", 0.2516, 0.5233, 0.7133], ["Zr", 0.8342, 0.9545, 0.432], ["O", 0.0783, 0.789, 0.4021], ["Zr", 0.9259, 0.5357, 0.8239], ["O", 0.6232, 0.8601, 0.4457], ["O", 0.8573, 0.0915, 0.248], ["Zr", 0.0632, 0.7535, 0.3088], ["O", 0.6491, 0.2526, 0.6239], ["Zr", 0.6888, 0.0806, 0.3003], ["O", 0.619, 0.5282, 0.4501], ["Zr", 0.8846, 0.1661, 0.8298], ["O", 0.5369, 0.7753, 0.6993], ["O", 0.7124, 0.3913, 0.8328], ["O", 0.5114, 0.9468, 0.3444], ["O", 0.4202, 0.5769, 0.4911], ["Y", 0.0312, 0.0983, 0.309], ["O", 0.1076, 0.0678, 0.6801], ["O", 0.8866, 0.6065, 0.2772], ["O", 0.0973, 0.9457, 0.2948], ["Zr", 0.8859, 0.1946, 0.5663], ["O", 0.4182, 0.1534, 0.7427], ["O", 0.3268, 0.0779, 0.3969], ["Y", 0.5747, 0.818, 0.7924], ["O", 0.4595, 0.9432, 0.5938], ["O", 0.8222, 0.3363, 0.5262], ["O", 0.0597, 0.0663, 0.4076], ["O", 0.9508, 0.0453, 0.5804], ["O", 0.4148, 0.6074, 0.6024], ["Y", 0.2226, 0.1842, 0.7598], ["O", 0.1412, 0.6213, 0.3388], ["O", 0.7884, 0.0986, 0.6494], ["O", 0.5963, 0.1818, 0.4481], ["O", 0.9874, 0.3779, 0.8517], ["O", 0.5843, 0.1743, 0.2675], ["O", 0.8303, 0.4903, 0.398], ["O", 0.8028, 0.6167, 0.5414], ["O", 0.3488, 0.9989, 0.5027], ["Zr", 0.5919, 0.1638, 0.8222], ["Zr", 0.3521, 0.7268, 0.3136], ["Zr", 0.5434, 0.6565, 0.4162], ["O", 0.2248, 0.8285, 0.6711], ["O", 0.2746, 0.8464, 0.2776], ["O", 0.1328, 0.307, 0.3543], ["O", 0.9632, 0.0579, 0.8797], ["Y", 0.1945, 0.1617, 0.5967], ["Zr", 0.9235, 0.5216, 0.5674], ["O", 0.286, 0.741, 0.5008], ["Y", 0.6092, 0.8808, 0.6122], ["O", 0.4819, 0.6186, 0.3329], ["O", 0.3839, 0.6592, 0.8451], ["Zr", 0.4353, 0.5523, 0.6869], ["O", 0.6858, 0.065, 0.54], ["O", 0.6972, 0.7839, 0.5536], ["Y", 0.8316, 0.3014, 0.4329], ["O", 0.9372, 0.864, 0.4814], ["Y", 0.7246, 0.4038, 0.3099], ["O", 0.8185, 0.8046, 0.6617], ["Y", 0.356, 0.0849, 0.3002], ["Y", 0.4744, 0.9367, 0.4411], ["Y", 0.5701, 0.5432, 0.5479], ["O", 0.8178, 0.0246, 0.3548], ["Zr", 0.1604, 0.9778, 0.4611], ["Zr", 0.2612, 0.5493, 0.5412], ["Y", 0.9049, 0.0225, 0.7023], ["O", 0.6669, 0.6987, 0.8614], ["O", 0.3588, 0.7164, 0.401], ["O", 0.5828, 0.5805, 0.7509], ["Zr", 0.5486, 0.1521, 0.5497], ["O", 0.9206, 0.1646, 0.4705], ["O", 0.5207, 0.3193, 0.5229], ["O", 0.9409, 0.4395, 0.7408], ["O", 0.0344, 0.2168, 0.7652], ["O", 0.3783, 0.1299, 0.6077], ["O", 0.2818, 0.5279, 0.2674], ["O", 0.115, 0.9195, 0.5601], ["O", 0.1437, 0.6253, 0.5891], ["O", 0.4575, 0.2262, 0.8661], ["O", 0.3323, 0.3823, 0.8102], ["O", 0.8058, 0.9471, 0.7891], ["O", 0.1465, 0.3326, 0.5482], ["O", 0.5107, 0.339, 0.3452], ["Y", 0.1927, 0.4728, 0.8047], ["Zr", 0.3357, 0.3967, 0.324], ["Zr", 0.7629, 0.6063, 0.7], ["O", 0.9487, 0.371, 0.6242], ["O", 0.0025, 0.6226, 0.4904], ["Y", 0.9252, 0.8414, 0.8408], ["O", 0.7992, 0.2632, 0.3392], ["O", 0.9517, 0.6769, 0.881], ["O", 0.9125, 0.6083, 0.6448], ["O", 0.6844, 0.389, 0.7156], ["Zr", 0.4943, 0.276, 0.6707], ["Zr", 0.4622, 0.2783, 0.4363], ["H", 0.8727, 0.1175, 0.2075], ["H", 0.4823, 0.8645, 0.2093], ["H", 0.5707, 0.7951, 0.2234], ["H", 0.1868, 0.4844, 0.2532], ["H", 0.3615, 0.1631, 0.877], ["H", 0.3506, 0.719, 0.8606], ["H", 0.0221, 0.1043, 0.9128], ["H", 0.6445, 0.7132, 0.9007]]}, "structure_after_r2scan": {"lattice_angstrom": [[11.0, 0.0, 0.0], [-5.5, 9.526, 0.0], [0.0, 0.0, 22.902]], "sites_fractional": [["Mo", 0.2423, 0.6864, 0.0618], ["S", 0.9099, 0.3542, 0.9937], ["S", 0.9081, 0.3534, 0.1303], ["Mo", 0.4107, 0.0218, 0.0609], ["S", 0.0768, 0.6869, 0.9935], ["S", 0.0766, 0.6869, 0.1305], ["Mo", 0.245, 0.1877, 0.0628], ["S", 0.9102, 0.8533, 0.9939], ["S", 0.9104, 0.8531, 0.1308], ["Mo", 0.4084, 0.5192, 0.0624], ["S", 0.0787, 0.1891, 0.9961], ["S", 0.0773, 0.1872, 0.1309], ["Mo", 0.5766, 0.854, 0.0609], ["S", 0.2419, 0.5194, 0.9936], ["S", 0.2425, 0.5209, 0.1302], ["Mo", 0.5771, 0.3543, 0.0615], ["S", 0.2427, 0.0211, 0.9935], ["S", 0.2451, 0.0205, 0.1304], ["Mo", 0.744, 0.6866, 0.0622], ["S", 0.4098, 0.3543, 0.9937], ["S", 0.4114, 0.3543, 0.1308], ["Mo", 0.9097, 0.0196, 0.0626], ["S", 0.5756, 0.6855, 0.9948], ["S", 0.5766, 0.6872, 0.1299], ["Mo", 0.7427, 0.1866, 0.0612], ["S", 0.4093, 0.8536, 0.9926], ["S", 0.4098, 0.8548, 0.1285], ["Mo", 0.91, 0.5211, 0.0619], ["S", 0.5778, 0.1883, 0.9927], ["S", 0.5767, 0.1872, 0.1291], ["Mo", 0.0772, 0.8533, 0.0622], ["S", 0.7439, 0.521, 0.9932], ["S", 0.7432, 0.5198, 0.1303], ["Mo", 0.0762, 0.3548, 0.0626], ["S", 0.7447, 0.0201, 0.9933], ["S", 0.7409, 0.0188, 0.1289], ["O", 0.2612, 0.2294, 0.277], ["O", 0.2234, 0.1811, 0.492], ["O", 0.7231, 0.1565, 0.7649], ["O", 0.1113, 0.4588, 0.4552], ["O", 0.5419, 0.8445, 0.2483], ["Y", 0.2478, 0.8888, 0.7641], ["Y", 0.0873, 0.5895, 0.6883], ["O", 0.1144, 0.9635, 0.8014], ["Zr", 0.8784, 0.8375, 0.5755], ["Y", 0.5413, 0.4507, 0.8274], ["Zr", 0.128, 0.2754, 0.4446], ["O", 0.3402, 0.3855, 0.4141], ["Zr", 0.1439, 0.6486, 0.4303], ["O", 0.449, 0.9395, 0.8053], ["Zr", 0.2448, 0.8599, 0.5848], ["O", 0.7519, 0.7576, 0.3957], ["Zr", 0.8251, 0.6508, 0.4468], ["Zr", 0.777, 0.2833, 0.6929], ["O", 0.8491, 0.6557, 0.7751], ["O", 0.126, 0.6571, 0.7869], ["O", 0.3167, 0.3208, 0.6738], ["O", 0.569, 0.4977, 0.6415], ["O", 0.6883, 0.109, 0.8768], ["O", 0.2332, 0.5155, 0.7129], ["Zr", 0.8266, 0.9605, 0.4292], ["O", 0.0657, 0.7885, 0.4054], ["Zr", 0.9112, 0.5265, 0.8257], ["O", 0.6166, 0.8688, 0.4448], ["O", 0.8632, 0.1276, 0.2476], ["Zr", 0.0547, 0.7566, 0.3097], ["O", 0.6301, 0.2486, 0.627], ["Zr", 0.6847, 0.0904, 0.3024], ["O", 0.6071, 0.5331, 0.4517], ["Zr", 0.8666, 0.1564, 0.8311], ["O", 0.519, 0.7726, 0.6993], ["O", 0.7003, 0.3784, 0.8368], ["O", 0.501, 0.959, 0.3449], ["O", 0.4076, 0.5809, 0.4919], ["Y", 0.0253, 0.1051, 0.3071], ["O", 0.0865, 0.0624, 0.6786], ["O", 0.8838, 0.6107, 0.274], ["O", 0.09, 0.9493, 0.2967], ["Zr", 0.8644, 0.1885, 0.5663], ["O", 0.3966, 0.1438, 0.7428], ["O", 0.3167, 0.0843, 0.398], ["Y", 0.5574, 0.8034, 0.7927], ["O", 0.4454, 0.9447, 0.5966], ["O", 0.7924, 0.3256, 0.5303], ["O", 0.0489, 0.0703, 0.4063], ["O", 0.936, 0.0461, 0.5782], ["O", 0.4009, 0.6095, 0.6023], ["Y", 0.2028, 0.1733, 0.7586], ["O", 0.1348, 0.6273, 0.3409], ["O", 0.7709, 0.0944, 0.6498], ["O", 0.5884, 0.1928, 0.4482], ["O", 0.9725, 0.3685, 0.8523], ["O", 0.5801, 0.182, 0.2664], ["O", 0.8047, 0.4979, 0.3923], ["O", 0.7971, 0.6225, 0.5415], ["O", 0.3419, 0.0069, 0.5035], ["Zr", 0.5741, 0.1499, 0.8244], ["Zr", 0.346, 0.7342, 0.3148], ["Zr", 0.5323, 0.6635, 0.4178], ["O", 0.2049, 0.8212, 0.6721], ["O", 0.2652, 0.8491, 0.2776], ["O", 0.1239, 0.3117, 0.3534], ["O", 0.9455, 0.049, 0.8814], ["Y", 0.1794, 0.1647, 0.5967], ["Zr", 0.9054, 0.5155, 0.5684], ["O", 0.2679, 0.7458, 0.5022], ["Y", 0.5897, 0.8755, 0.6125], ["O", 0.4749, 0.6232, 0.334], ["O", 0.3633, 0.6496, 0.8445], ["Zr", 0.418, 0.5493, 0.6857], ["O", 0.6659, 0.0582, 0.539], ["O", 0.682, 0.7827, 0.5531], ["Y", 0.8286, 0.3292, 0.4361], ["O", 0.9245, 0.8685, 0.4805], ["Y", 0.7139, 0.4084, 0.3074], ["O", 0.8039, 0.8004, 0.6611], ["Y", 0.3509, 0.09, 0.3019], ["Y", 0.4712, 0.9484, 0.442], ["Y", 0.5579, 0.5454, 0.5484], ["O", 0.8074, 0.0198, 0.3494], ["Zr", 0.1512, 0.9842, 0.4616], ["Zr", 0.2452, 0.5484, 0.5412], ["Y", 0.8844, 0.0153, 0.7036], ["O", 0.6482, 0.6818, 0.8601], ["O", 0.3556, 0.7258, 0.402], ["O", 0.5655, 0.5838, 0.75], ["Zr", 0.5355, 0.1548, 0.5506], ["O", 0.9061, 0.172, 0.4677], ["O", 0.5049, 0.3214, 0.5242], ["O", 0.9224, 0.4322, 0.742], ["O", 0.0174, 0.209, 0.7666], ["O", 0.3592, 0.1256, 0.6084], ["O", 0.2724, 0.5345, 0.2687], ["O", 0.0996, 0.9156, 0.5586], ["O", 0.1225, 0.622, 0.588], ["O", 0.4406, 0.214, 0.8666], ["O", 0.318, 0.371, 0.8096], ["O", 0.788, 0.9375, 0.7904], ["O", 0.1303, 0.3349, 0.5497], ["O", 0.5001, 0.3415, 0.3447], ["Y", 0.1761, 0.4596, 0.8041], ["Zr", 0.3283, 0.4011, 0.3251], ["Zr", 0.7453, 0.6027, 0.6998], ["O", 0.9285, 0.3653, 0.6251], ["O", 0.9646, 0.5777, 0.4826], ["Y", 0.9067, 0.8307, 0.8415], ["O", 0.7872, 0.268, 0.344], ["O", 0.9392, 0.6702, 0.8832], ["O", 0.8899, 0.5924, 0.6475], ["O", 0.6593, 0.3832, 0.7206], ["Zr", 0.4747, 0.2703, 0.6721], ["Zr", 0.4559, 0.2841, 0.4365], ["H", 0.8859, 0.1835, 0.2126], ["H", 0.5094, 0.8568, 0.21], ["H", 0.5852, 0.7868, 0.242], ["H", 0.1736, 0.4898, 0.2597], ["H", 0.3406, 0.1549, 0.8713], ["H", 0.3268, 0.7108, 0.8545], ["H", 0.0174, 0.1014, 0.9101], ["H", 0.6206, 0.6912, 0.8992]]}, "definitions": "The barrier for holes is the channel's valence edge less the insulator's, and that for electrons is the insulator's conduction edge less the channel's. By our own rule, the glass's valence edge passes over one filled level for every 20 anions, which in oxides usually puts it 0.2 to 0.7 eV under the highest, and with nitrogen can put it further. Its conduction edge passes over up to as many empty levels that are spread over fewer than ten atoms.", "run_times": ["r²SCAN and HSE06 on the channel in our DFT code, 2 runs (3 to 12 atoms): 8 to 30 s each on 16 vCPUs (AMD EPYC, Intel Xeon).", "melt, quench and vibrations of the glass with PET-MAD, 6 runs (98 atoms): 1,517 to 1,562 s each on 4 vCPUs (AMD EPYC).", "r²SCAN relaxation of the glass in our DFT code, 6 runs (98 atoms): 111 to 409 s each on 16 vCPUs (AMD EPYC).", "levels of the glass in our DFT code, once with HSE06 and twice with dielectric-dependent PBE0, 6 runs (98 atoms): 197 to 481 s each on 16 vCPUs (AMD EPYC, Intel Xeon).", "melt and quench of the film with PET-MAD, 16 runs (124 atoms): 1,610 to 2,078 s each on 4 vCPUs (AMD EPYC).", "relaxation of the sheet on the film with PET-MAD and D3, 16 runs (160 atoms): 314 to 682 s each on 4 vCPUs (AMD EPYC, Intel Xeon).", "r²SCAN+rVV10 relaxation of the stack in our DFT code, 16 runs (160 atoms): 63 to 151 s each on 16 vCPUs (AMD EPYC, Intel Xeon)."]}